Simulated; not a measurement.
{"formula": "HfTiMn", "space_group": "Imma", "property": "relaxed structure and formation energy", "method": {"name": "r²SCAN", "program": "dft", "known_error": "On magnetic metals in our tests, it missed measured formation enthalpies by 0.08 eV per atom and volumes by 2% on average. Its competing phases and elements may have used any of our builds. Put on one zero, their energies agreed within 0.13 meV per atom in nine of ten, but about one magnetic run in fifty ended in another state."}, "notes": ["A learned potential took the relaxation's first steps, and DFT finished it. No distortion of lower symmetry was looked for, except any that an order of spins or orbitals brings, so the crystal may be unstable against one.", "The values with spin–orbit coupling rest on a further run, with no atom moved and the spins started along c. All the others leave it out.", "The hull is built from a list of measured and predicted phases of these elements, in the same method. Most of those were relaxed by a learned potential and then loosely by DFT, which in a few left the potential's cell as it was.", "In our tests the cohesive energies of 22 transition metals missed by 0.4 eV per atom on average, and a compound carries its elements' errors in proportion.", "The states at the Fermi level are averaged over about 0.1 eV.", "The formation energy is relative to hcp Hf, ω-Ti (lower in r²SCAN than its usual form) and antiferromagnetic δ-Mn (lower in r²SCAN than its usual form).", "Our list of phases has no other structure of this formula, so none was compared.", "r²SCAN can give a metal moments that are too large, or that the real one lacks, and can choose the wrong order.", "r²SCAN's large moments on Mn made several metals' volumes over 5% too large in our tests."], "values": {"formation_energy_eV_per_atom": -0.071, "energy_above_hull_meV_per_atom": 33, "cohesive_energy_eV_per_atom": 4.83, "band_gap_eV": 0.0, "states_at_fermi_level_per_eV_per_atom": 1.0, "unenhanced_sommerfeld_coefficient_mJ_per_K2_per_mol_of_atoms": 2.35, "density_g_per_cm3": 8.84, "volume_Å3_per_atom": 17.61, "magnetic_order": "ferrimagnetic", "kind_of_order_is_decided_in_this_method": true, "net_moment_μB_per_formula_unit": 1.02, "formation_energy_with_spin_orbit_eV_per_atom": -0.074, "band_gap_with_spin_orbit_eV": 0.0, "states_at_fermi_level_with_spin_orbit_per_eV_per_atom": 1.0, "dimensions_of_bonding": 3, "is_polar": false, "nearest_neighbours_Å": {"Ti–Mn": 2.65, "Hf–Mn": 3.07}, "neighbours": {"Hf": "6 Mn (2 at 3.07 and 4 at 3.13 Å), 6 Ti (2 at 3.11 and 4 at 3.12 Å) and 4 Hf (2 at 3.22 and 2 at 3.28 Å)", "Ti": "4 Mn at 2.65 Å, 2 Ti at 2.66 Å and 6 Hf (2 at 3.11 and 4 at 3.12 Å) [icosahedron]", "Mn": "4 Ti at 2.65 Å, 2 Mn at 2.67 Å and 6 Hf (2 at 3.07 and 4 at 3.13 Å) [icosahedron]"}, "lowest_mixture_of_other_formulas": [{"formula": "HfMn2", "space_group": "P6_3/mmc", "share_of_atoms": 0.5, "formation_energy_eV_per_atom": -0.192, "structure_is_from": "the Materials Project"}, {"formula": "HfTi2", "space_group": "P6/mmm", "share_of_atoms": 0.5, "formation_energy_eV_per_atom": -0.017, "structure_is_from": "OQMD"}], "energy_above_that_mixture_meV_per_atom": 33}, "structure": {"cell": {"a": 5.342, "b": 5.321, "c": 7.434}, "sites": [["Hf", "4e", 0, 0.25, 0.6219], ["Ti", "4a", 0, 0, 0], ["Mn", "4c", 0.25, 0.25, 0.25]], "relaxed_in": "r²SCAN", "before_relaxation": {"source": "a calculated one from the Alexandria database", "space_group": "Imma", "cell": {"a": 5.007, "b": 5.505, "c": 7.045}, "sites": [["Hf", "4e", 0, 0.25, 0.6171], ["Ti", "4a", 0, 0, 0], ["Mn", "4c", 0.25, 0.25, 0.25]]}}, "run_times": {"relaxation_and_ground_state": ["The learned potential PET-OMat, first guess at the structure, which DFT may not use (6 atoms): 15 s on 4 vCPUs (AMD EPYC).", "r²SCAN single point, 2 runs (6 atoms, spin-polarised): 24 s (108 k-points) and 44 s (432 k-points, light settings) on 4 vCPUs (AMD EPYC).", "r²SCAN relaxation, 7 runs (spin-polarised): from 12 s (6 atoms, 7×7×7 k-mesh, 4 steps) to 69 s (12 atoms, 192 k-points, 8 steps) on 16 vCPUs (AMD EPYC), summing to 3.3 min.", "r²SCAN single point, 4 runs (6 atoms, spin-polarised): from 9 s (108 k-points) to 26 s (432 k-points, light settings) on 4 vCPUs (AMD EPYC), summing to 75 s.", "r²SCAN single point, 12 runs (spin-polarised): from 12 s (12 atoms, 216 k-points, light settings) to 43 s (24 atoms, 128 k-points, light settings) on 16 vCPUs (AMD EPYC), summing to 5.0 min.", "r²SCAN single point with band energies (6 atoms, 10×10×10 k-mesh, bands at 326 k-points, spin-polarised): 26 s on 16 vCPUs (AMD EPYC).", "r²SCAN single point with density of states (6 atoms, 6×6×6 k-mesh, 12×12×12 k-mesh for the density of states, spin-polarised): 14 s on 16 vCPUs (AMD EPYC).", "r²SCAN+SOC single point with density of states (6 atoms, 6×6×6 k-mesh, 12×12×12 k-mesh for the density of states): 34 s on 16 vCPUs (AMD EPYC).", "Together these used 2.7 vCPU-hours."]}}